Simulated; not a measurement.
{"formula": "MgV2O6", "space_group": "Amm2", "property": "large polarons", "method": {"name": "r²SCAN, by Fröhlich's model and Feynman's solution of it, from the band masses, the Born charges and the vibrations at Γ", "program": "dft", "known_error": "In our tests on six simple semiconductors and halides, the electrons' coupling lay within 20% of the value that follows from measurements in five (listed by Devreese, arXiv:cond-mat/0004497) and was half of it in CuCl (whose measured phonon we took from memory), and holes, edges of d or f bands and compounds of Pb, Bi or Po weren't tested."}, "notes": ["Masses are in electron masses, at the polar phonons' energy from each band edge, and α is the Fröhlich coupling. The model leaves out short-range forces, which can trap a carrier whatever its α.", "Here k is in the reciprocal vectors of the cell that is given.", "The remaining notes are on the crystal's structure and ground state.", "In our tests on thirteen oxides of pentavalent V, the gap in r²SCAN was from 13% narrower than the measured one to 30% wider, and more often wider."], "caution": "The crystal's structure or ground state is in some doubt; see the notes after the results.", "structure": {"cell": {"a": 5.134, "b": 5.42, "c": 9.587}, "sites": [["Mg", "2a", 0, 0, 0], ["V", "2a", 0, 0, 0.3756], ["V", "2b", 0.5, 0, 0.4986], ["O", "2a", 0, 0, 0.205], ["O", "2b", 0.5, 0, 0.6624], ["O", "8f", 0.2426, 0.2228, 0.44]], "relaxed_in": "r²SCAN", "starting_structure": "a calculated one from the Materials Project"}, "values": {"electron_frohlich_coupling": 4.02, "electron_polaron_binding_meV": 326, "electron_polaron_mass_m_e": 8.5, "hole_frohlich_coupling": null, "hole_polaron_binding_meV": null, "hole_polaron_mass_m_e": null, "mean_longitudinal_polar_phonon_meV": 77}, "ground_state": {"method": "r²SCAN", "program": "dft", "energy_above_hull_meV_per_atom": 81, "magnetic_order": "none"}, "notes_on_the_results": {"notes": ["ε∞ is 3.38 and ε₀ is 12.0, and 1/ε∞ − 1/ε₀, as a mean over directions, is 0.189. The longitudinal polar modes that screen most lie between 53 and 125 meV.", "Electrons, at Γ: the conductivity mass is 2.5, and α uses ⟨√m⟩² = 2.6. Summed over the polar modes, α is 4.02, and with a mean phonon of 77 meV the length √(ħ/2mω) is 4.4 Å. The polaron is bound by 326 meV, and its mass is 8.5. With the band's anisotropy, the coupling adds to the polaron's mass, to first order, as α = 4.98 would in a round band. By direction and band, the masses run from about 1.5 to 13 or more, so one mass stands for them only roughly. So heavy a carrier, with so short a length, may really be a small polaron, which this model doesn't describe. The band is no ellipsoid, and by a rough estimate its warping could change the polaron's mass by a tenth to a fifth.", "Holes, at the zone-boundary point k = (0, 0, 1): the conductivity mass is 3.3, and α uses ⟨√m⟩² = 5.5. Summed over the polar modes, α is 5.74, and with a mean phonon of 75 meV the length √(ħ/2mω) is 3.0 Å. The polaron is bound by 480 meV, and its mass is 81. With the band's anisotropy, the coupling adds to the polaron's mass, to first order, as α = 11.06 would in a round band. By direction and band, the masses run from about 1.0 to 54 or more, so one mass stands for them only roughly. The polaron's binding and mass are unsure, since so strongly coupled a carrier may well trap itself and hop, which a large polaron's model doesn't describe. Many carriers would lie further from the edge than the band was followed, so the conductivity mass and the polaron's mass are rough. None of these numbers for the holes counts as a value, since in r²SCAN another valley at a point near k = (0, 0.56, 0), or a flat stretch of the band, lies within 0.05 eV of their edge, and the model leaves that out.", "Each band within 0.12 eV of an edge is calculated out to 0.4 Å⁻¹ from it, and interpolated smoothly between the calculated directions. The conductivity mass is from the carriers' mean squared speed in those bands, by Boltzmann's weights. Their kT is set to two fifths of the phonons' energy, so that a parabolic band's current would be carried at that energy.", "For the coupling and the range of masses, a band is taken as a parabola in each direction, which understates α and the polaron's mass where it flattens further out. Where it doesn't reach the phonons' energy, the parabola is fitted where it comes nearest to that, and is rough. In the coupling, a split-off band counts by its Boltzmann factor at 300 K, or is left out if it's over 0.04 eV away and flat in some direction. A polaron's mass is the conductivity mass times the factor that Feynman's whole solution gives for the ellipsoid that best fits its band.", "The remaining notes are on the crystal's structure and ground state.", "The crystal lies 81 meV per atom above another structure of this formula, one built by analogy with a form of NiV₂O₆, in space group C2/c.", "Another structure of this formula, a measured one (COD 1522587) in space group C2/m, lies 68 meV per atom below the crystal."]}, "run_times": {"this_property": ["r²SCAN DFPT Γ-point phonons, permittivity and Born charges with their ground state (9 atoms, 120 k-points, further k-points of its own for the field's response): 16 s on 16 vCPUs (AMD EPYC).", "r²SCAN single point with band energies, 5 runs (9 atoms, 72 k-points): from 5 s (bands at 6 k-points) to 10 s (bands at 16 k-points) on 4 vCPUs, summing to 36 s.", "r²SCAN single point with band energies, 4 runs (9 atoms, 72 k-points): from 6 s to 25 s (both of those: bands at 6 k-points) on 4 vCPUs (Intel Xeon), summing to 54 s.", "Together these used 10 vCPU-minutes."]}}